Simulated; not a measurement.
{"formula": "Sr2Si", "space_group": "Fm-3m", "property": "refractive index and optical absorption", "method": {"name": "r²SCAN by independent particles, moved to HSE06's gap, without excitons, local fields, phonons or spin–orbit coupling", "program": "dft", "known_error": "In our tests on 54 crystals with direct gaps over 1.2 eV, it missed the refractive index measured below the gap by 3% on average, while Abbe numbers were about a quarter too high, and absorption near the edge was often only half the measured."}, "caution": "Some of these results are doubtful; see the notes after them.", "values": {"refractive_index_at_long_wavelengths": 3.13, "electronic_permittivity": 9.8, "refractive_index_at_589_nm": 3.79, "abbe_number": null, "onset_of_direct_absorption_at_1_per_μm_eV": 0.78, "onset_above_band_gap_eV": 0.01, "onset_of_direct_absorption_at_10_per_μm_eV": 2.08, "direct_absorption_at_589_nm_per_μm": 12, "efficiency_of_an_ideal_solar_cell_0.5_μm_thick_by_direct_absorption_percent": 24.9}, "structure": {"cell": {"a": 7.629}, "sites": [["Sr", "8c", 0.25, 0.25, 0.25], ["Si", "4a", 0, 0, 0]], "relaxed_in": "r²SCAN", "starting_structure": "a calculated one from the Alexandria database"}, "ground_state": {"method": "r²SCAN", "program": "dft", "energy_above_hull_meV_per_atom": 6, "magnetic_order": "none"}, "notes_on_the_results": {"notes": ["Every transition is moved up by 0.23 eV, which makes the least direct gap 0.77 eV, as in HSE06. That is also its band gap.", "The transition across r²SCAN's least direct gap, at X, is weak: its Kane energy 2|p|²/m is 0.33 eV, as a mean over polarisations. That is summed over the 2 transitions within about 0.03 eV of the lowest. The first transition at that point whose mean Kane energy is 1 eV or more lies 1.30 eV higher.", "Up to 8 eV, the mean ε₂, smoothed, has peaks of 4.0 at 1.3 eV, 14 at 2.7 eV, 14 at 3.5 eV and 7.3 at 4.8 eV.", "Light of 589 nm lies above the direct gap, so the index there is the real part of a complex one, which we haven't tested and which can change fast with the wavelength. The index rises by 0.6380 from 656 to 486 nm, for an Abbe number of 4.4, which doesn't count, since the crystal absorbs at or near those wavelengths.", "Sunlight (AM1.5G) offers 56.6 mA/cm² above the band gap of 0.77 eV, of which a film 500 nm thick on a mirror, with no reflection at its front, absorbs 55.7. With only the radiative loss of a perfect absorber with that gap, a film's efficiency would be 24.9%.", "The onsets share the error of HSE06's gap. In our tests on 27 semiconductors to which it gave under 1 eV, HSE06 missed the measured gap by 0.2 eV on average.", "The remaining notes are on the crystal's structure and ground state.", "The crystal lies 6 meV per atom above another structure of this formula, a measured one (COD 1520913) in space group Pnma.", "At its size, the gap in r²SCAN is typically 20 to 40% too narrow, by our tests, and can be under half the real one."]}, "run_times": {"this_property": ["HSE06 single point with band energies (3 atoms, 5×5×5 k-mesh, bands at 3 k-points): 11 s on 16 vCPUs (AMD EPYC).", "r²SCAN single point with independent-particle optics, 2 runs (3 atoms, 7×7×7 k-mesh): 4 s (1 k-point for the optics, 16 empty bands) and 10 s (30 empty bands) on 4 vCPUs (AMD EPYC).", "Together these used 3.9 vCPU-minutes."]}}